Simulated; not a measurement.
{"formula": "HgTe", "space_group": "Fm-3m", "property": "orbital make-up of the electronic states", "method": {"name": "r²SCAN+rVV10, with Löwdin's projections of the states", "program": "our DFT code", "known_error": "In our tests on 61 crystals, our DFT code and VASP agreed within 0.05 eV on a centre and 1 point on a share nine times in ten, but another choice of orbitals often changes a share by 10 to 60% of itself, and typically moves a centre by 0.1 eV, or by 0.3 for an early metal's d and 0.7 for a metal's p."}, "notes": ["Our DFT code projects the states on free atoms' orbitals, made orthogonal by Löwdin's method, and our own script averages over energy, so counts and shares are approximate.", "A shell's centre is the mean energy of the middle 80% of its filled states, over all its element's atoms, and its marks are the means around their 10% and 90% points. Its count includes its share of the bonds, so a formally empty shell has one too.", "Energies are from the Fermi level, and states are counted down to −17 eV. A shell may have gaps between its marks, so its centre is a mean and needn't be a level. Weight in a distant band can pull a mark far out, and the centre too.", "Densities of states are of both spins, and are converged to about 5%, except beside narrow peaks and in dips. Those at the Fermi level are averaged over about 0.1 eV, so beside a steep edge they take in its tail.", "The rest of the states lies in shells that aren't named, such as most elements' outer s, or in no orbital, as between the atoms. Most metals' empty p shells aren't projected on, so their neighbours' counts and shares take in part of that weight.", "These states are calculated without spin–orbit coupling, which would split Hg 5d and Te 5p.", "The remaining notes are on the crystal's structure and ground state.", "A real form can lie above another if it is made at high pressure or temperature. DFT can also misrank two forms, as r²SCAN puts rutile above anatase, and hcp Co above bcc."], "structure": {"cell": {"a": 6.045}, "sites": [["Hg", "4a", 0, 0, 0], ["Te", "4b", 0.5, 0.5, 0.5]], "relaxed_in": "r²SCAN+rVV10", "starting_structure": "a calculated one from the Materials Project"}, "values": {"filled_shells": {"Hg 5d": {"electrons_per_atom": 9.9, "centre_eV": -7.04, "lower_mark_eV": -7.4, "upper_mark_eV": -6.4}, "Te 5s": {"electrons_per_atom": 2.0, "centre_eV": -11.27, "lower_mark_eV": -12.0, "upper_mark_eV": -6.9}, "Te 5p": {"electrons_per_atom": 4.7, "centre_eV": -2.58, "lower_mark_eV": -6.4, "upper_mark_eV": -0.5}}, "states_at_the_fermi_level_per_eV_per_atom": 0.6, "mean_states_per_eV_per_atom_in_ranges_from_the_fermi_level": {"−1.5 to 0 eV": 0.63, "−0.3 to 0 eV": 0.57, "0 to 0.3 eV": 0.51, "0 to 1.5 eV": 0.27}, "shares_at_the_fermi_level_percent": {"Te 5p": 80, "Hg 5d": 7, "Te 5s": 1, "the rest": 12}, "states_at_the_fermi_level_per_eV_per_atom_of_its_element": {"Hg 5d": 0.081, "Te 5s": 0.007, "Te 5p": 0.96}}, "ground_state": {"method": "r²SCAN+rVV10", "program": "our DFT code", "energy_above_hull_meV_per_atom": 94, "magnetic_order": "none"}, "notes_on_the_results": {"notes": ["Within 1.5 eV of the Fermi level the density of states, per eV and atom and averaged over about 0.1 eV, is highest (0.68) at −0.90 eV. Within 1.5 eV of the Fermi level it is lowest (0.16) at +0.45 eV.", "The remaining notes are on the crystal's structure and ground state.", "The crystal lies 94 meV per atom above another structure of this formula, a measured one (COD 1537778) in space group F-43m."]}, "run_times": {"this_property": ["Our DFT code, r²SCAN+rVV10 single point with density of states (2 atoms, 10×10×10 k-mesh, 19×19×19 k-mesh for the density of states): 12 s on 4 vCPUs (Intel Xeon)."]}}